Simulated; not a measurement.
{"formula": "BaMn2P2", "space_group": "I4/mmm", "property": "relaxed structure and ground state", "method": {"name": "r²SCAN+D3", "program": "dft", "in_general": "The crystal is relaxed with density functional theory in a plane-wave PAW code, using r²SCAN+D3, with spin. That is r²SCAN, a meta-GGA functional, with the D3(BJ) correction for dispersion forces. DFT starts from a learned potential's guess (PET-MAD or PET-OMat) where that lies near the starting structure, and from the starting structure too where the guess goes far. A few collinear magnetic orders are tried wherever a moment survives, and the relaxation keeps the starting symmetry unless such an order lowers it. All this is at 0 K, for perfectly ordered crystals, without zero-point energy, spin–orbit coupling or a Hubbard U. D3 adds an attraction between pairs of atoms, whose strength goes by their elements and their numbers of neighbours. It is used with Becke–Johnson damping and without its three-body term. D4 has one, but its pair terms differ too, since they depend on charges and have other fitted numbers. In the binding between layers, chains or molecules, that difference outweighed the triples in about half of 38 crystals that we compared. For some elements the pairs' strength can change abruptly with the number of neighbours, which put steps of up to 75 meV per atom in the energies of their measured crystals as we scaled the cells. Such steps turned up with Cr, Mn, Fe, Co, Ni, Ge, Mo, Tc, Ru, Pd, In, Sn, W, Re, Tl and Pb, though seldom with some of them."}, "notes": ["The dispersion term of r²SCAN+D3 can change abruptly with an atom's number of neighbours. As we scaled measured crystals' cells, this put steps of up to 75 meV per atom in the energies of some with Mn. We didn't check this crystal or its elements' references for such a step. One could make its cell and energy wrong."], "structure": {"cell": {"a": 4.01, "c": 12.969}, "sites": [["Ba", "2a", 0, 0, 0], ["Mn", "4d", 0, 0.5, 0.25], ["P", "4e", 0, 0, 0.3551]], "relaxed_in": "r²SCAN+D3", "starting_structure": "a measured one from the Crystallography Open Database", "before_relaxation": {"space_group": "I4/mmm", "cell": {"a": 4.037, "c": 13.061}, "sites": [["Ba", "2a", 0, 0, 0], ["Mn", "4d", 0, 0.5, 0.25], ["P", "4e", 0, 0, 0.357]]}}, "values": {"volume_Å3_per_atom": 20.85, "density_g_per_cm3": 4.92, "formation_energy_eV_per_atom": -1.066, "band_gap_eV": 0.41, "least_direct_gap_eV": 0.55, "magnetic_order": "antiferromagnetic", "net_spin_moment_μB_per_formula_unit": 0.0, "largest_atomic_spin_moment_μB": 3.66}, "measured": ["The calculation began from the structure of COD 7221162 (Zeitschrift fuer Naturforschung, Teil B. Anorganische Chemie, Organische Chemie (33,1978-41,1986) 35 141 1980)."], "notes_on_the_results": {"notes": ["Relaxed BaMn₂P₂: space group I4/mmm, 5 atoms in the primitive cell, 20.85 Å³ per atom, 4.92 g/cm³", "Neighbours: Ba has 8 P at 3.40 Å [BaP₈ cube]. Mn has 4 P at 2.42 Å and 4 Mn at 2.84 Å [MnP₄ tetrahedron]. P has 4 Mn at 2.42 Å and 4 Ba at 3.40 Å. The shortest Ba–Mn distance is 3.81 Å.", "Formation energy: −1.066 eV per atom, from bcc Ba (space group Im-3m), antiferromagnetic δ-Mn (space group Im-3m, not its usual form) and black P (space group Cmce; measured enthalpies usually start from red P or else from white P, which lies higher).", "Magnetism: antiferromagnetic, with no net moment. Spins are opposed in all of the Mn–Mn pairs at 2.84 Å and in none at 4.01 Å. The spins form alternating (101) layers, 1.9 Å apart. The moments within atomic spheres, whose radii are about 0.4 of each atom's shortest bond and so grow with it, are Mn ±3.66 μB.", "This is the lowest state found from 24 collinear starts. On one structure close to the final one, rougher runs with fewer k-points give the states these energies in meV per Mn, by the share of Mn–Mn pairs that are opposed: this order (all at 2.84 Å and all at 6.48 Å), −522; all at 2.84 Å and none at 6.48 Å, −500; half at 2.84 Å and none at 6.48 Å, −384; half at 2.84 Å and half at 6.48 Å, −306; parallel, 0. With each relaxed and with the full k-points, this state lies 507 meV per Mn below parallel spins. The list leaves out further states, from −12.6 up. In the list, the states at −384, −306 and 0 are metals.", "Parallel spins gain 17.4 meV per Mn when they are relaxed from the opposed order's symmetrised structure and larger moments. The comparison of the orders is with that state.", "Band gap (r²SCAN+D3): 0.41 eV, indirect, from a point near k = (0.04, 0.04, 0) to a point near k = (0, 0, 0.58). At their nearest, the two edges' k-points lie 0.29 Å⁻¹ apart. The least direct gap is 0.55 eV, at a point near k = (0, 0, 0.58). Here k is in the reciprocal axes of the conventional cell."]}, "run_times": {"this_calculation": ["The learned potential PET-OMat, first guess at the structure, which DFT may not use (5 atoms): 7 s on 4 vCPUs (AMD EPYC).", "r²SCAN+D3 single point, 26 runs: from 3 s (5 atoms, 400 k-points, light settings) to 10 s (5 atoms, 864 k-points, spin-polarised) on 4 vCPUs (AMD EPYC), summing to 2.6 min.", "r²SCAN+D3 single point, 7 runs (spin-polarised): from 7 s (20 atoms, 98 k-points, light settings) to 21 s (20 atoms, 128 k-points, light settings) on 16 vCPUs (AMD EPYC), summing to 83 s.", "r²SCAN+D3 relaxation, 4 runs (5 atoms, spin-polarised): from 6 s (200 k-points, 2 steps) to 15 s (400 k-points, 6 steps) on 4 vCPUs (AMD EPYC), summing to 46 s.", "r²SCAN+D3 relaxation, 8 runs (spin-polarised): from 5 s (20 atoms, 50 k-points, 2 steps) to 29 s (10 atoms, 200 k-points, 7 steps) on 16 vCPUs, summing to 2.2 min.", "r²SCAN+D3 single point with band energies, 3 runs (5 atoms, 392 k-points, spin-polarised): from 9 s (bands at 19 k-points) to 17 s (bands at 128 k-points) on 4 vCPUs (AMD EPYC), summing to 35 s.", "s-dftd3, D3 dispersion energies at several volumes (5 atoms): 1 s on 4 vCPUs (AMD EPYC).", "Together these used 74 vCPU-minutes."]}}